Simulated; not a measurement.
{"formula": "VNiIr", "space_group": "Cm", "property": "magnetic ground state among collinear orders", "method": {"name": "r²SCAN", "program": "dft", "known_error": "On metals of V to Ni other than oxides and halides in our tests, it told rightly whether a magnet has a net moment or is an antiferromagnet in 82 of 96, made strong magnets' net moments 14% too large on average, and gave moments to 13 of 22 that have no magnetic order. Its competing phases and elements may have used any of our builds. Put on one zero, their energies agreed within 0.13 meV per atom in nine of ten, but about one magnetic run in fifty ended in another state."}, "notes": ["The moments are spins alone, and a site's is that within a sphere whose radius is about 0.4 of its atom's shortest bond.", "A label such as V1 counts that element's sites, in the structure's order.", "The values with spin–orbit coupling rest on a further run, with no atom moved and the spins started along c. All the others leave it out.", "Plain r²SCAN's moments in the antiferromagnetic metals that we tested were about right where the measured ones are large, but 1 to 2 μB too high where those are about 2 μB or less. Plain r²SCAN also gives moments, small or large, to many metals that have no magnetic order."], "caution": "Some of these results are doubtful; see the notes after them.", "structure": {"cell": {"a": 8.098, "b": 3.715, "c": 5.22, "beta": 106}, "sites": [["V", "2a", 0, 0, 0], ["V", "2a", 0.3156, 0, 0.6177], ["Ni", "2a", 0.3267, 0, 0.1401], ["Ni", "2a", 0.6589, 0, 0.3046], ["Ir", "2a", 0.6633, 0, 0.8186], ["Ir", "2a", 0.9884, 0, 0.4739]], "relaxed_in": "r²SCAN", "starting_structure": "a calculated one from the Alexandria database"}, "values": {"magnetic_order": "antiferromagnetic", "kind_of_order_is_decided_in_this_method": false, "net_moment_μB_per_formula_unit": 0.0, "site_moments_μB": {"V1": [0.27, -0.27], "V2": [0.26, -0.26], "Ni1": [0.06, -0.06]}, "with_spin_orbit": {"sizes_of_spin_moments_μB": {"V": 0.24}}, "without_it_on_the_same_k_points": {"sizes_of_spin_moments_μB": {"V": 0.27}}, "list_of_orders": [{"order": "the ground state's order (spins opposed in none of the V1–V2 pairs at 2.84 Å, all at 3.51 Å and all at 3.65 Å)", "energy_meV_per_magnetic_atom": -1.0}, {"order": "no moments", "energy_meV_per_magnetic_atom": 0}]}, "ground_state": {"method": "r²SCAN", "program": "dft", "energy_above_hull_meV_per_atom": 36}, "notes_on_the_results": {"notes": ["By their coarse meshes of k-points, the list's energies can be several meV off.", "The magnetic order is undecided, since the lowest states are too close to rank with confidence. The values are for one of them. Spins are parallel out to 2.83 Å, and opposed in all of the V1–V2 pairs at 3.52 Å and in all at 3.65 Å. The spins form alternating (011) layers, 1.5 Å apart. Only some starts reach its moments, and DFT often gives such a metal moments that the real one lacks, so this one's may not be real.", "This is the lowest state found from 14 collinear starts. The list's distances and energies, per V, are from rougher runs with fewer k-points, on the structure relaxed from parallel spins. With the two compared states relaxed and with the full k-points, this state lies 0.7 meV per V below the state without moments."]}}